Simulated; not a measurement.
{"subject": "Segregation of C as an interstitial to the coincidence interface of Pnma NiSi(010) with Ta-terminated WC-type TaN(0001)", "series": ["Guests as interstitials at the coincidence interface of Pnma NiSi(010) with Ta-terminated WC-type TaN(0001), in which the guest changes", "C as an interstitial at the interfaces of NiSi (MnP type), in which the other material or the faces that meet changes"], "method": "Plane-wave PAW r²SCAN, at a cutoff of 510 eV, with no spin–orbit coupling, zero-point energy or entropy. The periodic cell has 277 sites and one guest for every 1.42 nm² of the interface, 7.6 Å from its images. Its size is fixed, and its second interface, whose atoms are held, is 12.4 Å away across the NiSi. The learned potential PET-MAD proposed forms at the interface from 66 starts. r²SCAN relaxed 6 of those forms, mostly the likeliest to be lowest. The perfect crystal, in a cell of 96 sites, was searched likewise. The potential also started the guest on the host's sites, with that atom pushed into a hole or onto the face, and in further holes. Forms that DFT found lower from those are included. Throughout, the perfect crystal included, the guest is an added atom. It may prefer another sort of site, which isn't compared here. A guest beside a vacancy wasn't tried, and a large one may lie lower there. Nor was it tried on the sites of the TaN or inside that, where it may lie lower. Relaxations ran to 0.015 eV/Å, looser than the program's default, on 3 k-points with a Gaussian smearing of 0.25 eV. Each energy is a single point on 19 k-points, at a smearing of 0.15 eV, with a search for lower electronic states, extrapolated to no smearing. In those the program solves a few k-points and interpolates to the rest, which isn't its default, and the search's trials take a coarser mesh. The other cells' meshes are about as dense. The other methods are such single points on r²SCAN's lowest structures, scaled to their own volume of NiSi: PBEsol (480 eV, lengths × 0.9978) and RPBE (480 eV, lengths × 1.0162). Neighbours are an element's atoms up to 1.25 times as far as its nearest. A segregation energy is a form's energy less that of the guest's lowest form in the perfect crystal, so a negative one means that the interface binds it. Whether the guest would dissolve or precipitate isn't tested.", "known_errors": "In our tests on 6 cases at interfaces, twice the area moved the lowest segregation energy by 0.04 eV on average (8% of the mean size, and at most 0.11 eV), and the change in the work of separation by 0.07 eV on average (8% of the mean size, and at most 0.18 eV). Harder searches on other potentials found a form over 0.05 eV lower, in the bulk or at the interface, in none of 20 random cases, and on the faces in 4 of 20. None of those tests had a compound wire or SiO2. An added guest in a conducting compound has many forms. ", "lab_check": "Too few measurements could be compared to pass or fail our segregation energies at interfaces. Against the only one, a loosely measured enthalpy at Al's interface with Al₂O₃, r²SCAN bound the guest too weakly, by 57% of the measured size.", "clean_interface": {"method": "r²SCAN", "surface_cells_of_wire_and_partner": [5, 19], "angle_between_their_shortest_lattice_vectors_deg": 7.4, "wire_strain_percent": 0, "partner_principal_strains_percent": [3.5, -3.0], "wire_thickness_A": 12.4, "partner_thickness_A": 10.9, "wire_atoms_in_a_full_layer": 20, "wire_atoms_added_at_the_interface": 4, "wires_outer_layers": [{"atoms": 24, "spacing_from_the_partners_first_layer_A": 2.2}], "pairs_across_the_interface": {"Ni-N": {"shortest_A": 3.49}, "Ni-Ta": {"shortest_A": 2.49, "within_3.53_A": {"pairs_per_nm2": 27.4, "mean_A": 2.88}}, "Si-N": {"shortest_A": 3.63}, "Si-Ta": {"shortest_A": 2.53, "within_3.37_A": {"pairs_per_nm2": 25.3, "mean_A": 2.79}}}, "work_of_separation_J_m2": 4.55, "parted_face": "The faces keep the interface's own arrangement or number of atoms, so they aren't both perfect.", "work_of_adhesion_against_a_perfect_face_J_m2": 4.51, "work_of_parting_one_layer_within_the_wire_J_m2": 3.08, "found_by": "learned potentials' searches over translations and the number of the wire's formula units, with the lowest forms relaxed in r²SCAN. The orientation and termination were chosen, and the interface was kept sharp.", "antisites": "The clean interface already has Si near a site of the crystal's Ni (1.1 Å from the plane). Sites here are named by their atoms in the clean cell. So a guest or vacancy in such an atom's place is really on the other sublattice, and its binding includes that antisite's removal, while the other element in its place restores the crystal's order."}, "in_the_perfect_crystal": [{"form": "interstitial", "r²SCAN": {"nearest_site_of_the_clean_cell_A": 1.54, "guest_to_neighbours_A": {"Si": [1.81, 1.9], "Ni": [1.9, 1.93, 1.99]}, "guest_Voronoi_volume_A3": 8.2, "largest_move_of_the_host_A": 0.4, "guest_Bader_charge_e": -2.1}}, {"form": "interstitial, with an atom or more of the host on another's site", "r²SCAN": {"site_without_the_guest": {"neighbours": "6 Si at a mean 2.34 Å and 4 Ni at a mean 2.67 Å", "Voronoi_volume_A3": 11.5}, "guest_to_the_pushed_atom_A": 2.01, "guest_off_that_site_A": 0.79, "guest_to_neighbours_A": {"Si": [1.91, 1.91, 2.12, 2.17], "Ni": [2.01, 2.05]}, "guest_Voronoi_volume_A3": 9.1, "largest_move_of_the_host_but_for_the_pushed_atom_A": 0.27, "guest_Bader_charge_e": -2.26, "above_the_lowest_eV": 0.18}}], "at_the_interface": [{"form": "interstitial, on the plane", "such_places_per_nm2": 0.7, "r²SCAN": {"nearest_site_of_the_clean_cell_A": 1.64, "guest_to_neighbours_A": {"Si": [1.88], "Ni": [1.88], "Ta": [2.08, 2.11, 2.16]}, "guest_Voronoi_volume_A3": 9.4, "largest_move_of_the_host_A": 0.29, "guest_Bader_charge_e": -1.9, "segregation_energy_eV": -2.39}}, {"form": "interstitial, 0.3 Å from the plane", "such_places_per_nm2": 0.7, "r²SCAN": {"nearest_site_of_the_clean_cell_A": 1.42, "guest_to_neighbours_A": {"Si": [1.84], "Ni": [1.84, 2.12], "Ta": [2.12, 2.15, 2.35]}, "guest_Voronoi_volume_A3": 8.8, "largest_move_of_the_host_A": 0.53, "guest_Bader_charge_e": -1.96, "segregation_energy_eV": -2.27}}, {"form": "interstitial, 0.2 Å from the plane", "such_places_per_nm2": 0.7, "r²SCAN": {"nearest_site_of_the_clean_cell_A": 1.78, "guest_to_neighbours_A": {"Ni": [1.92, 1.94], "Si": [1.96], "Ta": [2.09, 2.14, 2.16]}, "guest_Voronoi_volume_A3": 8.6, "largest_move_of_the_host_A": 0.17, "guest_Bader_charge_e": -1.89, "segregation_energy_eV": -2.24}}, {"form": "interstitial, on the plane", "such_places_per_nm2": 0.7, "r²SCAN": {"nearest_site_of_the_clean_cell_A": 1.18, "guest_to_neighbours_A": {"Si": [1.8], "Ni": [1.92], "Ta": [2.07, 2.08, 2.15]}, "guest_Voronoi_volume_A3": 9.9, "largest_move_of_the_host_A": 0.64, "guest_Bader_charge_e": -1.96, "segregation_energy_eV": -2.08}}, {"form": "interstitial, 0.2 Å from the plane", "such_places_per_nm2": 0.7, "r²SCAN": {"nearest_site_of_the_clean_cell_A": 1.59, "guest_to_neighbours_A": {"Si": [1.82, 1.91], "Ta": [2.08, 2.14, 2.22]}, "guest_Voronoi_volume_A3": 9.5, "largest_move_of_the_host_A": 0.27, "guest_Bader_charge_e": -2.48, "segregation_energy_eV": -1.88}}, {"form": "interstitial, 0.4 Å from the plane", "such_places_per_nm2": 0.7, "r²SCAN": {"nearest_site_of_the_clean_cell_A": 1.28, "guest_to_neighbours_A": {"Si": [1.81, 2.0], "Ni": [2.13], "Ta": [2.16, 2.2, 2.35]}, "guest_Voronoi_volume_A3": 9.2, "largest_move_of_the_host_A": 0.59, "guest_Bader_charge_e": -2.3, "segregation_energy_eV": -1.83}}], "lowest_form": {"segregation_energy_eV": {"r²SCAN": -2.39, "PBEsol": -2.44, "RPBE": -2.28}, "agreement": "The methods agree on the sign. In r²SCAN, PBEsol and RPBE the interface binds the guest. They span 0.16 eV, or 7% of the largest."}, "cohesion": {"method": "The cell is parted between its two materials by 13 Å of vacuum, with a dipole correction, and relaxed. The change in the work of separation is the guest's energy on the faces less that in its lowest form at the interface (Rice and Wang's measure), so a positive one strengthens it and a negative one embrittles it. This is ideal brittle parting, with no plasticity, and it matters only as far as the guest gathers there. r²SCAN relaxed 10 of the potential's forms on the faces. The two materials stay joined at the cell's second interface.", "lab_check": "This sort missed its lab check, of the sign of a guest's effect on adhesion. With the guest in the lowest form that counted on either face, r²SCAN (in some cases r²SCAN+rVV10) had the right sign in 12 of 13 cases where it lowers a measured adhesion, and in 6 of 11 where it raises one (3 of 11 before we found values on oxides' faces unsound, and stopped counting them). With the guest kept on the wire's face those were 9 of 13 and 9 of 11. Most of the measurements are loose, and a bare face can be far more reactive than a real one.", "doubts": ["Some of these results are doubtful; see the notes after them."], "with_the_guest_on_the_face_of_the_wire": {"form": "added, in the outermost plane of the face of NiSi, near a site of Ni, whose atom it has pushed out", "r²SCAN": {"site_without_the_guest": {"neighbours": "5 Si at a mean 2.29 Å and 3 Ni at a mean 2.63 Å"}, "guest_to_the_pushed_atom_A": 3.71, "guest_off_that_site_A": 1.17, "guest_to_neighbours_A": {"Si": [1.82, 1.85, 1.88], "Ni": [2.17]}, "largest_move_of_the_host_but_for_the_pushed_atom_A": 0.89, "guest_Bader_charge_e": -2.48, "change_in_work_function_eV": 0.03, "segregation_energy_eV": -2.47}, "change_in_work_of_separation_eV_per_guest": {"r²SCAN": -0.08, "PBEsol": 0.1, "RPBE": 0.01}, "at_this_coverage": {"r²SCAN": {"J_m2": -0.01, "percent_of_the_clean_work": -0.2}}, "agreement": "The methods disagree on the sign. In r²SCAN it lowers the work of this parting, which isn't the easiest. In PBEsol it raises the work of this parting, which isn't the easiest. In RPBE the value is within 0.05 eV of zero. They span 0.18 eV, or 180% of the largest."}, "with_the_guest_on_the_face_of_the_other_material": {"form": "added, 1.1 Å beyond the outermost plane of the face of TaN", "r²SCAN": {"guest_to_neighbours_A": {"Ta": [2.03, 2.05, 2.08]}, "largest_move_of_the_host_A": 0.09, "guest_Bader_charge_e": -1.59, "change_in_work_function_eV": -0.04, "segregation_energy_eV": -3.53}, "change_in_work_of_separation_eV_per_guest": {"r²SCAN": -1.14, "PBEsol": -0.76, "RPBE": -1.07}, "at_this_coverage": {"r²SCAN": {"J_m2": -0.13, "percent_of_the_clean_work": -2.8}}, "agreement": "The methods agree on the sign. In r²SCAN, PBEsol and RPBE it lowers the work of separation of the interface. They span 0.38 eV, or 33% of the largest.", "on_another_form": "In PBEsol the change is that of another of r²SCAN's forms there, which lies lower in that method."}, "notes_on_the_results": {"doubts": ["In r²SCAN, on the faces, the cell without the guest is magnetic, which may be an artefact.", "The clean NiSi parts more easily within itself, so this isn't where the joint would break, and its own atoms may also gain by staying on the other face."]}}, "structure": {"about": "The lowest form at the interface, relaxed in r²SCAN, in Å, from the guest outwards. The interface is normal to z.", "cell": [[5.11, 5.57, 0.0], [-15.33, 11.14, 0.0], [-0.8, 1.39, 23.283]], "atoms": "C 0.00 0.00 0.00; Si 0.04 -1.64 -0.92; Ni 0.99 1.13 -1.14; Ta -1.34 -0.93 1.29; Ta -0.20 1.69 1.25; Ta 1.66 -0.61 1.24; N 0.09 0.08 2.74; Si -0.83 0.65 -2.63; Si -2.74 -0.08 -0.95; Ni -2.03 2.04 -1.10; Ni 0.96 -0.88 -2.84; Si 3.00 -0.09 -0.99; Ni 2.22 -2.25 -0.89; Si -0.23 3.29 -0.94; Ni -1.59 -1.56 -2.72; Ta 0.66 -3.28 1.20; Ta 2.76 1.97 1.25; Ta -3.10 1.46 1.28; N -0.97 -2.58 2.69; Ni -1.10 -3.59 -0.96; Ni -3.10 -2.24 -0.77; N -2.85 -0.20 2.74; N 1.18 2.73 2.70; N 2.01 -2.27 2.69; N -1.75 2.43 2.74; N 3.07 0.37 2.69; Si 1.81 2.49 -2.83; Ta -1.24 -0.90 4.15; Ta -0.15 1.75 4.15; Ta 1.73 -0.60 4.12; Ta -4.24 -1.09 1.24; Ni 0.74 1.21 -4.38; Si 1.87 -3.17 -2.93; Ta -2.01 4.07 1.25; Ni 3.48 -1.44 -2.89; Ni -4.47 1.38 -0.94; Ta 3.62 -2.93 1.27; Ta 4.68 -0.28 1.14; Ni 1.10 -4.63 -1.11; Si -0.07 -2.16 -4.41; Ni -1.88 1.88 -4.29; Si -2.75 -0.31 -4.29; Si 2.49 -0.25 -4.53; Si -3.63 2.51 -2.72; Ni -4.38 -0.88 -2.62; Ni -1.90 4.01 -2.74; Ta 0.66 -3.23 4.10; Si 4.80 -2.07 -1.04; Si 4.47 0.73 -2.83; Ta 2.80 2.04 4.12; Ta -3.11 1.47 4.16; Ni -1.10 5.29 -0.76; Si -0.19 3.41 -4.28; Si 3.34 -4.27 -0.92; N 0.12 0.09 5.58; N 0.94 -4.90 2.66; N -0.69 5.10 2.71; N -4.70 2.16 2.73; Ni 3.35 1.92 -4.48; N 4.98 -1.95 2.66; Ta -4.19 -1.18 4.14; Si -0.91 0.63 -5.98; Si -3.36 5.00 -0.91; Ta -2.02 4.11 4.15; N -0.95 -2.55 5.56; Ni 0.80 -0.87 -6.08; Ta 3.62 -2.94 4.11; Ta 4.69 -0.30 4.08; Ta 2.53 -5.56 1.22; N -2.84 -0.20 5.60; N 2.01 -2.25 5.55; Ta -4.87 3.83 1.25; Ta -6.07 1.23 1.26; N 1.20 2.73 5.59; N -1.75 2.44 5.60; Ni -4.49 1.17 -4.37; N 3.09 0.38 5.56; Ni 0.79 -4.35 -4.61; Ni -1.77 -1.55 -6.00; N -3.59 4.80 2.72; N 3.91 -4.60 2.67; Ni 5.97 -0.96 -2.97; Si -5.92 3.07 -0.99; Si 1.64 2.50 -6.05; Si -6.14 0.69 -2.75; Ni 3.28 -3.68 -4.70; Ni -4.51 4.61 -2.88; Si 4.94 -2.15 -4.61; Si 4.17 -4.92 -3.07; Ta 6.55 -2.64 1.12; Ta -1.22 -0.89 7.02; Si 1.68 -3.07 -6.29; Ni 5.64 -4.31 -1.33; Ta 1.75 -0.59 7.02; Ta -0.14 1.75 7.04; Ni 3.36 -1.56 -6.27; Si -3.51 2.47 -5.99; Ta 2.55 -5.57 4.09; Si 7.21 -1.24 -1.02; Ni -1.82 3.98 -5.95; Ta -6.05 1.18 4.14; Si -2.88 5.27 -4.37; N 0.94 -4.89 5.53; Ni -4.36 -0.91 -5.99; Ta -4.97 3.82 4.13; Si 4.24 0.62 -6.19; N -0.67 5.09 5.59; N -4.71 2.16 5.59; Ta -3.89 6.48 1.26; N 4.98 -1.95 5.53; Ta 0.67 -3.23 6.98; Ta 5.49 -5.30 1.18; Si -5.42 3.37 -4.48; Ni 0.65 1.24 -7.70; Ta 2.82 2.04 7.02; Ta -3.10 1.47 7.05; Ni -5.75 5.32 -0.84; Si 2.40 -5.94 -4.64; Ni -7.66 1.70 -0.99; Si -0.20 -2.12 -7.72; Si 6.74 -3.16 -2.96; Ni -1.90 1.89 -7.62; Si -2.74 -0.29 -7.64; Si 2.36 -0.24 -7.81; Ta 6.58 -2.64 4.07; N 3.90 -4.59 5.54; N -3.63 4.80 5.57; Si 4.69 -6.65 -1.03; Ta -4.18 -1.18 7.05; N -7.64 1.88 2.69; Si -0.25 3.41 -7.65; Ta -2.03 4.11 7.03; N -6.56 4.51 2.66; Ta 3.63 -2.93 6.98; Ta 4.71 -0.29 6.98; Ni 3.34 -7.16 -2.92; N 0.15 0.08 8.45; N 7.92 -1.67 2.65; N 6.86 -4.30 2.65; Si -6.08 0.58 -6.03; Ni -7.10 1.89 -4.44; Ni -7.07 4.03 -2.77; Ta -3.89 6.46 4.12; Ni 3.23 1.93 -7.76; Ni 5.79 -4.36 -4.70; Ta 5.51 -5.27 4.09; Ni 5.90 -0.92 -6.31; Ta -7.88 3.55 1.16; N -0.91 -2.57 8.40; Ni -4.39 4.65 -6.15; Ni -4.45 1.17 -7.65; N 2.05 -2.23 8.41; N -2.86 -0.19 8.49; N -1.74 2.44 8.47; N 1.21 2.72 8.48; Si -4.85 7.53 -0.87; N 3.11 0.38 8.44; Ni 8.18 -3.65 -1.15; Ni 0.65 -4.35 -7.90; Si 4.18 -4.97 -6.39; Ni 5.85 -6.42 -2.98; Si -6.09 6.28 -2.92; Ta 2.55 -5.56 6.98; Ta -6.85 6.23 1.25; Ta -6.06 1.18 7.02; Ni -4.53 6.80 -4.58; Si 7.24 -5.86 -1.00; N -5.49 7.14 2.70; N 5.81 -6.93 2.65; Ta -4.98 3.83 7.03; Ni 0.71 -0.76 -9.37; Ni 3.20 -3.71 -8.07; Si -1.02 0.73 -9.40; Ni -1.81 -1.52 -9.29; Si -8.79 2.52 -2.89; Ta -7.93 3.53 4.09; Si 4.89 -2.21 -7.97; N -7.66 1.88 5.56; Si -2.72 5.20 -7.71; N -6.59 4.51 5.55; N 0.98 -4.87 8.39; Si 6.76 -3.11 -6.37; N 6.86 -4.29 5.53; N 7.93 -1.66 5.53; Si 1.60 2.50 -9.36; Ta 9.53 -2.34 1.22; N -0.68 5.10 8.46; N -4.72 2.17 8.47; Ta 6.58 -2.63 6.97; N 4.97 -1.95 8.41; Ta -1.24 -0.94 9.86; Si -5.32 3.33 -7.78; Ta -0.19 1.68 9.94; Ta -6.86 6.16 4.11; Ni -6.94 3.99 -6.20; Si 1.46 -3.01 -9.57; Ta 1.81 -0.55 9.96; Ni 3.32 -7.15 -6.38; Ni 3.18 -1.51 -9.56; Ni 8.30 -3.67 -4.65; Si 4.87 -7.70 -4.64; Ni -4.34 -0.92 -9.25; Si 2.33 -5.90 -8.07; Si -3.49 2.30 -9.39; Ta -3.91 6.46 6.99; N 3.88 -4.58 8.40; Ta 5.51 -5.27 6.98; Ni -1.79 3.95 -9.39; Ta 0.71 -3.20 9.81; N -3.63 4.81 8.44; Si 4.10 0.69 -9.58; Ta 2.84 2.07 9.91; Si 7.46 -5.87 -4.57; Ta -3.18 1.52 9.95; N 5.79 -6.93 5.53; N -5.51 7.14 5.55; Ni -6.99 1.84 -7.75; Ta 9.55 -2.34 4.09; Si -6.06 6.18 -6.30; Ni 5.87 -6.48 -6.31; Ni 5.80 -4.39 -8.02; Ta -4.23 -1.16 9.96; Ta 3.61 -2.92 9.87; Ta -2.03 4.11 9.90; Si -8.62 2.49 -6.22; Ta 4.77 -0.28 9.85; Si -5.99 0.57 -9.33; Ni 0.52 1.41 -11.04; Ta -7.94 3.54 6.99; Si -0.31 -1.78 -11.04; Ni -4.26 4.55 -9.31; Ni 5.73 -0.94 -9.62; Ni -4.38 6.76 -7.89; Si 2.23 -0.12 -11.20; Ni -1.99 1.93 -11.08; N -7.65 1.89 8.41; Ta -6.87 6.16 7.00; Si -2.96 -1.05 -11.16; N -6.60 4.52 8.45; N 7.92 -1.66 8.39; Ta 2.57 -5.61 9.90; N 6.87 -4.30 8.41; Ta -6.11 1.21 9.90; Si -0.26 3.67 -11.14; Si 4.22 -5.00 -9.76; Ta -4.97 3.84 9.95; Ni -2.03 -3.46 -11.11; Ni -4.36 0.91 -11.08; Ni 0.38 -4.09 -11.26; Ta 9.54 -2.33 6.97; Ta 6.58 -2.68 9.84; Ni 2.90 -3.75 -11.18; Ni 8.38 -3.69 -8.03; Si 4.97 -7.77 -8.02; Si 6.78 -3.08 -9.69; N -5.53 7.16 8.39; Si 4.59 -2.31 -11.23; Ni -6.81 3.96 -9.54; Si -3.17 4.05 -11.25; Si 7.50 -5.89 -7.95; Ta -3.95 6.53 9.81; Ta 5.44 -5.25 9.87; Ni 3.38 -7.15 -9.77; Si -5.89 6.09 -9.59; Si -5.85 2.70 -11.22; Si 2.05 -5.93 -11.32; Si -8.29 2.23 -9.71; Ni 5.96 -6.54 -9.66; Ta -8.00 3.55 9.85; Ni -6.86 0.54 -11.38; N -9.57 4.22 8.39; Ni 5.88 -4.34 -11.30; Ta -6.87 6.17 9.94; Ni -4.24 6.47 -11.21; Ta 9.52 -2.34 9.82; Ni 8.52 -3.74 -11.21; Si 5.15 -7.86 -11.30; Si 7.57 -5.90 -11.27"}, "run_times": ["relaxations with the learned potential PET-MAD, which propose the guest's sites, 4 runs (96 to 277 atoms): 139 to 2,197 s each on 16 vCPUs (AMD EPYC, Intel Xeon).", "r²SCAN relaxation, 6 runs (96 to 97 atoms): 123 to 351 s each on 8 vCPUs (AMD EPYC).", "r²SCAN single point, with a search for lower electronic states, in the DFT code, 3 runs (96 to 97 atoms): 359 to 869 s each on 8 vCPUs (AMD EPYC).", "PBEsol stresses of the perfect crystal, for its lattice, in the DFT code (8 atoms): 54 s on 16 vCPUs (AMD EPYC).", "PBEsol single point, with a search for lower electronic states, in the DFT code, 2 runs (96 to 97 atoms): 207 to 303 s each on 8 vCPUs (AMD EPYC).", "RPBE stresses of the perfect crystal, for its lattice, in the DFT code (8 atoms): 49 s on 16 vCPUs (AMD EPYC).", "RPBE single point, with a search for lower electronic states, in the DFT code, 2 runs (96 to 97 atoms): 293 to 465 s each on 8 vCPUs (AMD EPYC).", "r²SCAN relaxation, 8 runs (277 to 278 atoms): 587 to 1,146 s each on 16 vCPUs (AMD EPYC).", "r²SCAN relaxation, 18 runs (277 to 278 atoms): 21 to 60 s each on one H200.", "r²SCAN single point, with a search for lower electronic states, in the DFT code, 10 runs (277 to 278 atoms): 88 to 633 s each on one H200.", "PBEsol single point, with a search for lower electronic states, in the DFT code, 5 runs (277 to 278 atoms): 42 to 87 s each on one H200.", "RPBE single point, with a search for lower electronic states, in the DFT code, 5 runs (277 to 278 atoms): 45 to 85 s each on one H200.", "r²SCAN relaxation, 3 runs (277 to 278 atoms): 41 to 54 s each on one H100.", "r²SCAN single point, with a search for lower electronic states, in the DFT code (278 atoms): 814 s on one H100.", "PBEsol single point, with a search for lower electronic states, in the DFT code (278 atoms): 81 s on one H100.", "RPBE single point, with a search for lower electronic states, in the DFT code (278 atoms): 92 s on one H100."]}